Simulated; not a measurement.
{"formula": "CuBe2F6", "space_group": "C2/c", "property": "orbital make-up of the electronic states", "method": {"name": "r²SCAN+U (U = 3 eV on Cu), with Löwdin's projections of the states", "program": "our DFT code", "known_error": "In our tests on eleven compounds of Cr to Ni, VASP's U, which acts on other orbitals than our DFT code's, gave the d states 1 to 9 points more of the valence edge, in one made the lowest empty state another band's, and moved the d states' centre up by up to 0.4 eV and the anion's p down by up to 0.6 in the five where those were compared, while another choice of orbitals often changes a share by 10 to 60% of itself."}, "notes": ["Our DFT code projects the states on free atoms' orbitals, made orthogonal by Löwdin's method, and our own script averages over energy, so counts and shares are approximate.", "A shell's centre is the mean energy of the middle 80% of its filled states, over all its element's atoms, and its marks are the means around their 10% and 90% points. Its count includes its share of the bonds, so a formally empty shell has one too.", "What a shell has below the lowest energy that is counted, as in the 2s bands of N, O and F, is left out, so its count can be short.", "Energies are from the valence-band top, and states are counted down to −12 eV. A shell may have gaps between its marks, so its centre is a mean and needn't be a level. Weight in a distant band can pull a mark far out, and the centre too.", "The U lowers the filled states of the shell that it acts on and raises the empty ones, so these figures depend on its size.", "The shares of the highest filled and the lowest empty state are means over any states that are degenerate with them. Those within 0.3 eV can differ, since a flatter band nearby can outweigh that state.", "The rest of the states lies in shells that aren't named, such as most elements' outer s, or in no orbital, as between the atoms. Most metals' empty p shells aren't projected on, so their neighbours' counts and shares take in part of that weight.", "The remaining notes are on the crystal's structure and ground state.", "In our tests on five chlorides and bromides, the gap in r²SCAN with a U was up to 1.5 eV too narrow. We have tested no fluoride, whose gap may be several eV too narrow.", "r²SCAN+U can choose the wrong magnetic order, or give one to a crystal that really has none."], "caution": "The crystal's structure or ground state is in some doubt; see the notes after the results.", "structure": {"cell": {"a": 9.249, "b": 8.526, "c": 5.223, "beta": 105.97}, "sites": [["Cu", "4e", 0, 0.1032, 0.25], ["Be", "8f", 0.1955, 0.4205, 0.2269], ["F", "8f", 0.1274, 0.0664, 0.6828], ["F", "8f", 0.1397, 0.4977, 0.4523], ["F", "8f", 0.1457, 0.248, 0.2021]], "relaxed_in": "r²SCAN+U (U = 3 eV on Cu)", "starting_structure": "a calculated one from the Alexandria database"}, "values": {"filled_shells": {"Cu 3d": {"electrons_per_atom": 9.1, "centre_eV": -2.56, "lower_mark_eV": -5.2, "upper_mark_eV": -0.7}, "F 2p": {"electrons_per_atom": 5.6, "centre_eV": -2.95, "lower_mark_eV": -5.2, "upper_mark_eV": -1.2}}, "shares_within_0.3_eV_of_the_valence_band_top_percent": {"Cu 3d": 63, "F 2p": 35, "the rest": 3}, "shares_within_0.3_eV_of_the_conduction_band_bottom_percent": {"Cu 3d": 81, "F 2p": 16, "the rest": 3}, "shares_of_the_highest_filled_state_percent": {"Cu 3d": 57, "F 2p": 40, "the rest": 2}, "shares_of_the_lowest_empty_state_percent": {"Cu 3d": 80, "F 2p": 16, "the rest": 4}}, "ground_state": {"method": "r²SCAN+U", "program": "our DFT code", "energy_above_hull_meV_per_atom": 25, "magnetic_order": "antiferromagnetic"}, "notes_on_the_results": {"notes": ["The remaining notes are on the crystal's structure and ground state.", "The electrons with a U may settle in several states, and this is the lowest that a search found in this cell."]}, "run_times": {"this_property": ["Our DFT code, r²SCAN+U single point with density of states (36 atoms, 45 k-points, 539-point k-mesh for the density of states, spin-polarised): 1.9 min on 16 vCPUs (Intel Xeon)."]}}